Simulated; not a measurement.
{"formula": "Ga2S3", "space_group": "Cc", "property": "point defect", "of": {"defect": "Sn on Ga's site", "site": ["Ga", "4a", 0, 0.0663, 0]}, "method": {"name": "r²SCAN supercell at one k-point, searched from several starting structures in PBEsol, corrected for its size, and set against HSE06's band edges", "program": "VASP 6.6.1, with our DFT code for the band edges and the permittivity, and pydefect 0.10.1 for the correction", "known_error": "Twenty donors' levels were 0.15 eV from measured ones on average, but the seven deeper than 0.1 eV were 0.4 off and the worst 1.4; formation energies were 0.5 eV off for Schottky and Frenkel pairs, nearly all in halides, and a like calculation of neutral oxygen vacancies was 0.8 eV off."}, "notes": ["The remaining notes are on the crystal's structure and ground state.", "The gap in r²SCAN is typically 20 to 30% too narrow, by our tests."], "caution": "Some of these results are doubtful; see the notes after them.", "structure": {"cell": {"a": 11.254, "b": 6.459, "c": 7.059, "beta": 121.07}, "sites": [["Ga", "4a", 0, 0.0663, 0], ["Ga", "4a", 0.159, 0.4024, 0.4902], ["S", "4a", 0.0304, 0.4128, 0.1076], ["S", "4a", 0.202, 0.0894, 0.6343], ["S", "4a", 0.3631, 0.4129, 0.117]], "relaxed_in": "r²SCAN", "starting_structure": "a measured one from the Crystallography Open Database"}, "values": {"host_band_gap_eV": 2.94, "stable_charges": [1, 0, -1], "transition_levels": [{"charges": "+1/0", "above_valence_band_eV": 1.75, "below_conduction_band_eV": 1.2}, {"charges": "0/-1", "above_valence_band_eV": 1.94, "below_conduction_band_eV": 1.0}], "formation_energy_with_fermi_level_at_valence_band_top_eV": {"+1": -0.42, "0": 1.33, "-1": 3.27}, "formation_energy_with_fermi_level_in_mid_gap_eV": 1.05, "growth_for_these_energies": {"favours_the_defect": "most", "chemical_potentials_from_elements_at_0_K_eV": {"Sn": -0.91, "Ga": -1.61}, "in_equilibrium_with": ["solid SnS₂ from the Materials Project", "solid Ga₄SnS₇"]}, "unpaired_electrons": {"+1": 0, "0": 1, "-1": 0}, "capture_of_a_carrier": {"charge_before": 0, "captures": "hole", "zero_phonon_line_eV": 1.75, "relaxation_energy_eV": 0.72, "mean_phonon_energy_meV": 29, "huang_rhys_factor": 24.5, "classical_barrier_to_nonradiative_capture_eV": 0.37, "emission_peak_if_radiative_eV": 1.03, "emission_width_at_300_K_eV": 0.48}}, "ground_state": {"method": "r²SCAN", "program": "our DFT code", "energy_above_hull_meV_per_atom": 0, "magnetic_order": "none"}, "notes_on_the_results": {"notes": ["Charges from +1 to −1 were calculated, in a supercell of 50 atoms whose images lie 9.7 Å apart. There, at one mean-value k-point, away from Γ, VASP relaxed ten defect structures with PBEsol, and then, with r²SCAN, the best at each charge that the defect held. A relaxation stops, often at its first step in the second functional, once it is predicted to gain under 4 meV more in the first or 8 meV in the second, and that gain is counted. One that runs out of steps may have up to 50 meV left. The size correction (after Kumagai and Oba) uses a static permittivity of 7.8 to 11.7 by axis. Of two sites it is on the one that is lowest at a charge of +1, by 0.05 eV in PBEsol. Its other charges were started only there, and on another site its levels may differ.", "Aligned by the mean electrostatic potential, HSE06's valence-band top lies 0.42 eV below r²SCAN's, and its conduction-band bottom 0.20 eV above r²SCAN's, whose gap is 2.33 eV with the supercell's settings. Unless it is said below, a deep level stays put while those edges move, so its depth changes by that edge's shift.", "At a charge of +1, it has 4 S at 2.34 to 2.46 Å, where Ga had 4 S at 2.20 to 2.33 Å. At a charge of 0, with one unpaired electron and 80% of the atoms' spin on one Sn and three S, it has 4 S at 2.46 to 2.73 Å, where Ga had 4 S at 2.20 to 2.33 Å, and lies 0.4 Å off the site. At a charge of −1, it has 5 S at 2.55 to 3.08 Å, where Ga had 4 S at 2.20 to 2.33 Å, and lies 0.4 Å off the site.", "At a charge of 0 the defect can capture a hole from the valence-band top, which frees 1.75 eV. The atoms then move, by 5.7 amu^½ Å in mass-weighted distance, and give 0.72 eV to phonons, so the emission peaks at 1.03 eV. Of that relaxation, 0.11 eV is the correction for the cell's size, mostly for the ions' polarisation beyond it. The motion and its forces are only those within the cell. By the forces that set off that motion, the phonons' mean energy is 29 meV, and so the Huang–Rhys factor is 24. That makes the band 0.34 eV wide at half its height in the cold, and 0.48 eV at 300 K. The two states' parabolas cross 0.37 eV up, which is the classical barrier to capture without light. Any error in HSE06's gap passes into these energies. Stiff modes rule the phonons' mean energy, so the Huang–Rhys factor is a lower bound. In our tests in GaN, this method's emission peaks were 0.15 to 0.9 eV too low.", "With the Fermi level less than 0.42 eV above the valence-band top its energy is below zero, so it would form until it had pushed the Fermi level back.", "The charge 0 is stable by only 0.10 eV, which is within this method's error, so it may not be stable at all. Only the nearest neighbours are listed, so longer bonds may be left out. HSE06 often makes so wide a gap too narrow, by a few tenths of an eV or, in the widest, by over 2 eV, so levels may lie further from one edge or both than is given, and one just inside the true gap may be missed. The edges' error also passes into the formation energies of charged states, and of those with a shallow or localised carrier."]}, "run_times": {"this_property": ["Our DFT code, r²SCAN single point (10 atoms, 48 k-points): 10 s on 4 vCPUs (AMD EPYC).", "Our DFT code, HSE06 single point with band energies (10 atoms, 48 k-points, bands at 3 k-points): 65 s on 16 vCPUs (AMD EPYC).", "Our DFT code, r²SCAN single point with band energies (10 atoms, 100 k-points, bands at 4 k-points): 10 s on 4 vCPUs (AMD EPYC).", "Our DFT code, r²SCAN DFPT Γ-point phonons, permittivity and Born charges with their ground state (10 atoms, 72 k-points, further k-points of its own for the field's response): 42 s on 16 vCPUs (AMD EPYC).", "pydefect, finite-size charge corrections, 11 runs: 2 to 4 s each on 4 vCPUs, summing to 26 s.", "Its runs, timed or not, include those on the perfect crystal, and any on an element, but not those behind its hull of competing phases."]}}